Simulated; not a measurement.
{"formula": "BiCuW2O8", "space_group": "P-1", "property": "band gap under pressure", "method": {"name": "r²SCAN, from cells of slightly less and more volume with the shape and atoms relaxed, at 0 K", "program": "dft", "known_error": "In our tests of r²SCAN on nine mostly stiff crystals without moments, the gap's dE/d ln V was on average 1.0 eV from the measured one and its dE/dP 7 meV per GPa, though a soft crystal's error per GPa can be many times that."}, "notes": ["The slopes leave out spin–orbit coupling, which can change them.", "The remaining notes are on the crystal's structure and ground state.", "A measured crystal that otherwise matches it is reported with a distortion to a lower symmetry, which the calculated one lacks.", "r²SCAN binds monovalent Cu in oxides too weakly against divalent Cu and the metal, by about 0.1 eV for each Cu atom in our test against measurement. So it makes Cu₂O unstable against CuO and Cu, though the real one is stable.", "r²SCAN puts Cu's and Ag's filled d levels too high, so such a compound's gap is typically 0.8 to 1.5 eV too narrow, and can close.", "With spin–orbit coupling a gap in r²SCAN is usually too narrow, so it needn't be nearer the real one than the gap without."], "values": {"gap_slope_with_pressure_meV_per_GPa": -36.5, "gap_slope_with_log_volume_eV": 2.92, "least_direct_gap_slope_with_log_volume_eV": 1.91, "hydrostatic_bulk_modulus_GPa": 79.9}, "structure": {"cell": {"a": 5.01, "b": 6.052, "c": 6.159, "alpha": 109.44, "beta": 92.07, "gamma": 112.5}, "sites": [["Bi", "1a", 0, 0, 0], ["Cu", "1f", 0.5, 0, 0.5], ["W", "2i", 0.2445, 0.477, 0.6669], ["O", "2i", 0.0032, 0.2539, 0.7758], ["O", "2i", 0.032, 0.6897, 0.6625], ["O", "2i", 0.4608, 0.2968, 0.5225], ["O", "2i", 0.5035, 0.2745, 0.0752]], "relaxed_in": "r²SCAN", "starting_structure": "a calculated one from the Alexandria database"}, "ground_state": {"method": "r²SCAN", "program": "dft", "energy_above_hull_meV_per_atom": 28, "band_gap_eV": 1.35, "band_gap_with_spin_orbit_eV": 0.93, "magnetic_order": "none"}, "notes_on_the_results": {"notes": ["With 2% less and more volume (steps of 0.02 in ln V), and the shape and atoms relaxed, the pressure changes by +1.65 and −1.54 GPa, which is a bulk modulus of 79.9 GPa. Each 1% of volume changes a by 0.29%, b by 0.01% and c by 0.59%, and the angles too.", "The r²SCAN gap changes by −59 meV when squeezed and by +58 meV when stretched, so dE/d ln V is 2.92 eV and dE/dP is −36.5 meV per GPa.", "The least direct gap changes by −40 meV when squeezed and by +36 meV when stretched, so its dE/d ln V is 1.91 eV and its dE/dP is −24.0 meV per GPa."]}, "run_times": {"this_property": ["r²SCAN relaxation in a fixed cell, 9 runs (12 atoms, 240 k-points): from 16 s to 32 s (both of those: 6 steps) on 16 vCPUs (AMD EPYC), summing to 3.5 min.", "r²SCAN single point with band energies, 3 runs (12 atoms, 64 k-points, bands at 109 k-points): 7 to 8 s each on 16 vCPUs (AMD EPYC), summing to 22 s.", "Together these used 62 vCPU-minutes."]}}